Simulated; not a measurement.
{"material": "Ag(001) on NbB(010) (CrB structure)", "family": "metal films on borides", "design": {"metal": "Ag(001)", "substrate": "NbB(010)"}, "interface": "Ag(001) on NbB(010) (CrB structure)", "metal_structure": "fcc", "model": "A clean film on a clean face, at 0 K. It is strained to a common cell with at least six of its atoms to a layer, and never to a smaller one or a multiple of that, even where the two lattices match, so it usually meets the face at many different sites. The work of adhesion is the work to part them, or twice the metal's surface energy if that is less. The contact angle follows from it by the Young–Dupré equation.", "method": "r²SCAN+rVV10 with PAW at 450 eV, in the DFT code. The learned potential PET-MAD searched for the face's reconstruction and the film's placing, and DFT relaxed the lowest that it found, with the ceramic's lower half held and the film's outer layers rigid. There is no dipole correction. Each material's crystal and surface energy, and an insulator's band edges, were calculated once beforehand, and aren't among this design's timed runs.", "check_against_measurements": {"summary": "The work of adhesion was compared with published wetting, mostly read at second hand (Samsonov 1973, Passerone 2006 and 2007, and others). Nearly all is of liquid drops, whose works were divided by 0.78, the median ratio of the liquids' measured tensions to the calculated surface energies. On 18 pairs, changes were 1.21 J/m² off, against 1.36 for predicting none. All 18 were calculated to wet fully, though 13 were measured at over 90°, perhaps on oxidised faces. Each value is then twice the metal's surface energy, whatever the substrate. With one disputed pair, Cu on TiB₂, the method is no better than predicting no change. The height is unchecked. Those pairs are all on TiB₂, ZrB₂ and HfB₂, so the other borides are unchecked, as are films of Sb, Bi and compounds.", "properties": {"work of adhesion": {"bar": "missed, with an error in a change of 1.21 J/m² where at most 0.45 was allowed, and 55% of signs right where 80% were needed", "least_change_taken_as_resolved": "1.3 J/m²"}}}, "work_of_adhesion_J_per_m2": 2.59, "work_to_part_J_per_m2": 2.69, "work_to_part_before_sides_relax_J_per_m2": 2.83, "work_to_part_by_PET_MAD_J_per_m2": 2.24, "given_back_as_sides_relax_J_per_m2": {"film": 0.1, "ceramic": 0.05}, "contact_angle_degrees": 0, "metal_surface_energy_J_per_m2": 1.29, "ceramic_surface_energy_mean_of_both_faces_J_per_m2": 3.72, "first_layer_above_highest_ceramic_atom_angstrom": 2.39, "first_layer_to_nearest_ceramic_atom": {"Ag–Nb": {"least_angstrom": 2.71, "mean_angstrom": 2.81, "film_atoms": 13, "film_atoms_near_the_least": 13, "near_means_within_angstrom": 0.35}, "Ag–B": {"least_angstrom": 2.94, "mean_angstrom": 3.5, "film_atoms": 13, "film_atoms_near_the_least": 2, "near_means_within_angstrom": 0.35}}, "in_the_top_angstrom_of_a_cell_of_the_bare_face": "1 Nb and 1 B", "area_angstrom2": 104.2, "film_principal_strains": [0.0022, -0.0374], "angle_as_laid_between_film_shortest_in_plane_bond_and_face_shortest_repeat_degrees": 39.0, "k_mesh": [3, 3, 1], "crystals": ["NbB is indexed in Cmcm, with a = 3.293 Å, b = 8.729 Å, c = 3.163 Å, as DFT relaxed it. It started from the Crystallography Open Database's entry 1511254, which PET-MAD relaxed first."], "structure_relaxed_by_PET_MAD": {"cell_angstrom": [[-3.293, -9.489, 0.0], [9.879, -3.163, 0.0], [0.0, 0.0, 26.653]], "elements": ["Nb", "Nb", "Nb", "Nb", "Nb", "Nb", "Nb", "Nb", "Nb", "Nb", "B", "B", "B", "B", "B", "B", "B", "B", "B", "B", "B", "B", "B", "B", "B", "B", "B", "B", "B", "B", "Nb", "Nb", "Nb", "Nb", "Nb", "Nb", "Nb", "Nb", "Nb", "Nb", "Nb", "Nb", "Nb", "Nb", "Nb", "Nb", "Nb", "Nb", "Nb", "Nb", "B", "B", "B", "B", "B", "B", "B", "B", "B", "B", "B", "B", "B", "B", "B", "B", "B", "B", "B", "B", "Nb", "Nb", "Nb", "Nb", "Nb", "Nb", "Nb", "Nb", "Nb", "Nb", "Ag", "Ag", "Ag", "Ag", "Ag", "Ag", "Ag", "Ag", "Ag", "Ag", "Ag", "Ag", "Ag", "Ag", "Ag", "Ag", "Ag", "Ag", "Ag", "Ag", "Ag", "Ag", "Ag", "Ag", "Ag", "Ag", "Ag", "Ag", "Ag", "Ag", "Ag", "Ag", "Ag", "Ag", "Ag", "Ag", "Ag", "Ag", "Ag", "Ag", "Ag", "Ag", "Ag", "Ag", "Ag", "Ag", "Ag", "Ag", "Ag", "Ag", "Ag", "Ag"], "positions_angstrom": [[6.586, -7.118, 5.5], [3.293, -7.118, 5.5], [0.0, -7.118, 5.5], [6.586, -3.955, 5.5], [3.293, -3.955, 5.5], [0.0, -3.955, 5.5], [3.293, -10.28, 5.5], [0.0, -10.28, 5.5], [0.0, -0.792, 5.5], [6.586, -10.28, 5.5], [4.94, -8.698, 6.255], [1.646, -8.698, 6.255], [-1.647, -8.698, 6.255], [4.94, -5.536, 6.255], [1.646, -5.536, 6.255], [-1.647, -5.536, 6.255], [4.94, -2.373, 6.255], [1.646, -2.373, 6.255], [8.233, -5.536, 6.255], [4.94, -11.861, 6.255], [4.94, -7.117, 7.205], [1.647, -7.117, 7.205], [-1.646, -7.117, 7.205], [4.94, -3.954, 7.205], [1.647, -3.954, 7.205], [8.233, -7.117, 7.205], [1.647, -10.28, 7.205], [1.647, -0.791, 7.205], [8.233, -3.954, 7.205], [4.94, -10.28, 7.205], [6.586, -8.698, 7.985], [3.293, -8.698, 7.985], [-0.0, -8.698, 7.985], [6.586, -5.535, 7.985], [3.293, -5.535, 7.985], [0.0, -5.535, 7.985], [6.586, -2.372, 7.985], [3.293, -2.372, 7.985], [0.0, -2.372, 7.985], [6.586, -11.861, 7.985], [4.95, -7.117, 9.834], [1.647, -7.116, 9.824], [-1.655, -7.113, 9.836], [4.941, -3.955, 9.828], [1.656, -3.958, 9.828], [8.237, -7.124, 9.835], [1.638, -10.272, 9.829], [1.647, -0.786, 9.828], [8.232, -3.952, 9.825], [4.937, -10.27, 9.836], [6.588, -8.697, 10.652], [3.3, -8.69, 10.617], [-0.012, -8.698, 10.612], [6.601, -5.534, 10.611], [3.306, -5.533, 10.609], [-0.004, -5.541, 10.617], [6.586, -2.364, 10.599], [3.294, -2.371, 10.598], [0.002, -2.377, 10.597], [6.573, -11.858, 10.612], [6.601, -7.114, 11.576], [3.305, -7.105, 11.555], [-0.009, -7.13, 11.558], [6.596, -3.946, 11.557], [3.301, -3.955, 11.576], [0.013, -3.968, 11.56], [3.284, -10.266, 11.562], [-0.007, -10.28, 11.576], [-0.009, -0.799, 11.554], [6.574, -10.282, 11.578], [4.914, -8.67, 12.427], [1.641, -8.676, 12.355], [-1.674, -8.73, 12.376], [4.97, -5.506, 12.372], [1.66, -5.561, 12.355], [-1.613, -5.559, 12.43], [4.938, -2.368, 12.347], [1.652, -2.378, 12.347], [8.26, -5.538, 12.371], [4.918, -11.859, 12.375], [5.149, -20.278, 14.9], [7.756, -14.773, 15.001], [10.036, -13.225, 14.47], [7.381, -18.609, 14.938], [9.734, -16.773, 14.457], [12.006, -15.205, 15.007], [14.186, -13.506, 14.789], [9.089, -20.84, 14.927], [11.334, -19.192, 14.915], [13.618, -17.398, 14.789], [6.153, -12.567, 14.811], [13.176, -21.317, 14.863], [5.57, -16.478, 14.795], [6.349, -10.613, 16.957], [5.788, -14.512, 16.993], [8.125, -12.79, 16.975], [5.327, -18.375, 17.01], [7.616, -16.692, 17.014], [9.883, -14.992, 16.927], [12.149, -13.281, 17.009], [7.096, -20.616, 16.979], [9.38, -18.849, 16.982], [11.648, -17.188, 16.977], [13.978, -15.462, 16.993], [11.146, -21.096, 17.01], [13.421, -19.364, 16.957], [5.072, -20.341, 19.116], [7.858, -14.745, 19.116], [10.138, -13.042, 19.116], [7.352, -18.638, 19.116], [9.631, -16.935, 19.116], [11.911, -15.231, 19.116], [14.191, -13.528, 19.116], [9.125, -20.828, 19.116], [11.404, -19.124, 19.116], [13.684, -17.421, 19.116], [6.085, -12.555, 19.116], [13.178, -21.314, 19.116], [5.578, -16.448, 19.116], [6.338, -10.609, 21.153], [5.832, -14.502, 21.153], [8.111, -12.798, 21.153], [5.325, -18.394, 21.153], [7.605, -16.691, 21.153], [9.885, -14.988, 21.153], [12.164, -13.285, 21.153], [7.098, -20.584, 21.153], [9.378, -18.881, 21.153], [11.658, -17.178, 21.153], [13.938, -15.475, 21.153], [11.151, -21.071, 21.153], [13.431, -19.368, 21.153]]}, "structure_relaxed_by_DFT": {"cell_angstrom": [[-3.293, -9.489, 0.0], [9.879, -3.163, 0.0], [0.0, 0.0, 26.653]], "elements": ["Nb", "Nb", "Nb", "Nb", "Nb", "Nb", "Nb", "Nb", "Nb", "Nb", "B", "B", "B", "B", "B", "B", "B", "B", "B", "B", "B", "B", "B", "B", "B", "B", "B", "B", "B", "B", "Nb", "Nb", "Nb", "Nb", "Nb", "Nb", "Nb", "Nb", "Nb", "Nb", "Nb", "Nb", "Nb", "Nb", "Nb", "Nb", "Nb", "Nb", "Nb", "Nb", "B", "B", "B", "B", "B", "B", "B", "B", "B", "B", "B", "B", "B", "B", "B", "B", "B", "B", "B", "B", "Nb", "Nb", "Nb", "Nb", "Nb", "Nb", "Nb", "Nb", "Nb", "Nb", "Ag", "Ag", "Ag", "Ag", "Ag", "Ag", "Ag", "Ag", "Ag", "Ag", "Ag", "Ag", "Ag", "Ag", "Ag", "Ag", "Ag", "Ag", "Ag", "Ag", "Ag", "Ag", "Ag", "Ag", "Ag", "Ag", "Ag", "Ag", "Ag", "Ag", "Ag", "Ag", "Ag", "Ag", "Ag", "Ag", "Ag", "Ag", "Ag", "Ag", "Ag", "Ag", "Ag", "Ag", "Ag", "Ag", "Ag", "Ag", "Ag", "Ag", "Ag", "Ag"], "positions_angstrom": [[6.586, -7.118, 5.5], [3.293, -7.118, 5.5], [0.0, -7.118, 5.5], [6.586, -3.955, 5.5], [3.293, -3.955, 5.5], [0.0, -3.955, 5.5], [3.293, -10.28, 5.5], [0.0, -10.28, 5.5], [0.0, -0.792, 5.5], [6.586, -10.28, 5.5], [4.94, -8.698, 6.255], [1.646, -8.698, 6.255], [-1.647, -8.698, 6.255], [4.94, -5.536, 6.255], [1.646, -5.536, 6.255], [-1.647, -5.536, 6.255], [4.94, -2.373, 6.255], [1.646, -2.373, 6.255], [8.233, -5.536, 6.255], [4.94, -11.861, 6.255], [4.94, -7.117, 7.205], [1.647, -7.117, 7.205], [-1.646, -7.117, 7.205], [4.94, -3.954, 7.205], [1.647, -3.954, 7.205], [8.233, -7.117, 7.205], [1.647, -10.28, 7.205], [1.647, -0.791, 7.205], [8.233, -3.954, 7.205], [4.94, -10.28, 7.205], [6.586, -8.698, 7.985], [3.293, -8.698, 7.985], [0.0, -8.698, 7.985], [6.586, -5.535, 7.985], [3.293, -5.535, 7.985], [0.0, -5.535, 7.985], [6.586, -2.372, 7.985], [3.293, -2.372, 7.985], [0.0, -2.372, 7.985], [6.586, -11.861, 7.985], [4.95, -7.116, 9.88], [1.646, -7.118, 9.862], [-1.657, -7.119, 9.882], [4.945, -3.953, 9.863], [1.652, -3.96, 9.864], [8.236, -7.127, 9.882], [1.64, -10.275, 9.864], [1.64, -0.793, 9.864], [8.232, -3.954, 9.872], [4.936, -10.271, 9.882], [6.586, -8.698, 10.683], [3.291, -8.689, 10.646], [-0.014, -8.702, 10.639], [6.6, -5.534, 10.64], [3.305, -5.533, 10.636], [0.002, -5.546, 10.648], [6.58, -2.363, 10.628], [3.292, -2.373, 10.62], [0.004, -2.382, 10.627], [6.571, -11.862, 10.643], [6.602, -7.113, 11.584], [3.301, -7.103, 11.564], [-0.008, -7.132, 11.566], [6.589, -3.942, 11.562], [3.303, -3.951, 11.553], [0.018, -3.972, 11.566], [3.275, -10.263, 11.565], [-0.013, -10.285, 11.554], [-0.006, -0.802, 11.562], [6.57, -10.282, 11.585], [4.918, -8.665, 12.443], [1.631, -8.672, 12.384], [-1.682, -8.729, 12.399], [4.972, -5.506, 12.395], [1.665, -5.567, 12.385], [-1.624, -5.566, 12.445], [4.929, -2.363, 12.373], [1.654, -2.384, 12.372], [8.257, -5.545, 12.393], [4.913, -11.85, 12.396], [5.118, -20.269, 14.914], [7.788, -14.795, 15.034], [10.03, -13.188, 14.501], [7.344, -18.633, 14.94], [9.732, -16.808, 14.485], [11.97, -15.183, 15.04], [14.188, -13.52, 14.805], [9.124, -20.823, 14.925], [11.361, -19.205, 14.926], [13.6, -17.36, 14.774], [6.165, -12.61, 14.796], [13.174, -21.32, 14.858], [5.57, -16.47, 14.808], [6.338, -10.629, 16.957], [5.79, -14.51, 16.982], [8.128, -12.787, 16.975], [5.309, -18.379, 17.014], [7.604, -16.712, 17.01], [9.881, -14.992, 16.955], [12.16, -13.263, 17.007], [7.097, -20.615, 16.969], [9.375, -18.854, 16.971], [11.639, -17.195, 16.972], [13.972, -15.472, 16.984], [11.161, -21.095, 17.012], [13.428, -19.351, 16.956], [5.07, -20.342, 19.076], [7.857, -14.746, 19.076], [10.137, -13.043, 19.076], [7.35, -18.639, 19.076], [9.63, -16.936, 19.076], [11.91, -15.233, 19.076], [14.19, -13.53, 19.076], [9.124, -20.829, 19.076], [11.403, -19.126, 19.076], [13.683, -17.423, 19.076], [6.084, -12.557, 19.076], [13.176, -21.316, 19.076], [5.577, -16.45, 19.076], [6.337, -10.61, 21.114], [5.83, -14.503, 21.114], [8.11, -12.8, 21.114], [5.324, -18.396, 21.114], [7.604, -16.693, 21.114], [9.883, -14.99, 21.114], [12.163, -13.287, 21.114], [7.097, -20.586, 21.114], [9.377, -18.883, 21.114], [11.657, -17.18, 21.114], [13.936, -15.476, 21.114], [11.15, -21.072, 21.114], [13.43, -19.369, 21.114]]}, "work_of_adhesion_is_capped": "The calculated work to part is larger than the metal's own work of cohesion, so the work of adhesion is the latter. The work to part is the interface's, and a margin of under about 0.1 J/m² doesn't settle which would break first.", "run_times": ["search of a film's placings with PET-MAD (132 atoms): 76 s on 16 vCPUs (AMD EPYC).", "r²SCAN+rVV10 relaxation of a slab, 5 runs (52 to 132 atoms): 50 to 371 s each on 16 vCPUs (AMD EPYC, Intel Xeon)."]}